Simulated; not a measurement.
{"formula": "CaAgAl3", "space_group": "Cmcm", "property": "orbital make-up of the electronic states", "method": {"name": "r²SCAN, with Löwdin's projections of the states", "program": "our DFT code", "known_error": "In our tests on 61 crystals, our DFT code and VASP agreed within 0.05 eV on a centre and 1 point on a share nine times in ten, but another choice of orbitals often changes a share by 10 to 60% of itself, and typically moves a centre by 0.1 eV, or by 0.3 for an early metal's d and 0.7 for a metal's p."}, "notes": ["Our DFT code projects the states on free atoms' orbitals, made orthogonal by Löwdin's method, and our own script averages over energy, so counts and shares are approximate.", "A shell's centre is the mean energy of the middle 80% of its filled states, over all its element's atoms, and its marks are the means around their 10% and 90% points. Its count includes its share of the bonds, so a formally empty shell has one too.", "Energies are from the Fermi level, and states are counted down to −12 eV, or −17 for Al 3p. A shell may have gaps between its marks, so its centre is a mean and needn't be a level. Weight in a distant band can pull a mark far out, and the centre too.", "Densities of states are of both spins, and are converged to about 5%, except beside narrow peaks and in dips. Those at the Fermi level are averaged over about 0.1 eV, so beside a steep edge they take in its tail.", "The rest of the states lies in shells that aren't named, such as most elements' outer s, or in no orbital, as between the atoms. Most metals' empty p shells aren't projected on, so their neighbours' counts and shares take in part of that weight.", "The empty d shell of Ca is projected on for the shares, and not for the counts.", "The d shell of Ca is wide enough to take in part of the neighbours' states, so its weight at the Fermi level can be too high."], "values": {"filled_shells": {"Ag 4d": {"electrons_per_atom": 9.8, "centre_eV": -5.68, "lower_mark_eV": -6.3, "upper_mark_eV": -4.8}, "Al 3p": {"electrons_per_atom": 2.5, "centre_eV": -2.93, "lower_mark_eV": -6.9, "upper_mark_eV": -0.5}}, "states_at_the_fermi_level_per_eV_per_atom": 0.33, "mean_states_per_eV_per_atom_in_ranges_from_the_fermi_level": {"−1.5 to 0 eV": 0.44, "−0.3 to 0 eV": 0.35, "0 to 0.3 eV": 0.31, "0 to 1.5 eV": 0.26}, "shares_at_the_fermi_level_percent": {"Al 3p": 63, "Ca 3d": 19, "Ag 4d": 3, "the rest": 16}, "states_at_the_fermi_level_per_eV_per_atom_of_its_element": {"Ca 3d": 0.32, "Ag 4d": 0.046, "Al 3p": 0.35}}, "structure": {"cell": {"a": 5.917, "b": 11.739, "c": 5.886}, "sites": [["Ca", "4c", 0, 0.2494, 0.25], ["Ag", "4c", 0, 0.6392, 0.25], ["Al", "4c", 0, 0.8579, 0.25], ["Al", "8e", 0.249, 0, 0]], "relaxed_in": "r²SCAN", "starting_structure": "a calculated one from the Open Quantum Materials Database"}, "ground_state": {"method": "r²SCAN", "program": "our DFT code", "energy_above_hull_meV_per_atom": 3, "magnetic_order": "none"}, "notes_on_the_results": {"notes": ["Within 1.5 eV of the Fermi level the density of states, per eV and atom and averaged over about 0.1 eV, is highest (0.51) at −0.75 eV. It stays above half of that from −2.98 to +0.42 eV, which reaches beyond those 1.5 eV. Within 1.5 eV of the Fermi level it is lowest (0.18) at +0.65 eV."]}, "run_times": {"this_property": ["Our DFT code, r²SCAN single point with density of states, 2 runs (10 atoms, 294 k-points, 1,859-point k-mesh for the density of states): 17 to 19 s each on 16 vCPUs (AMD EPYC).", "Of these, the runs added for the analysis of the shells (methods run: r²SCAN) used 5.1 vCPU-minutes.", "Of these, the runs added for the analysis of the Fermi level (methods run: r²SCAN) used 4.5 vCPU-minutes.", "A calculation may also rest on runs that weren't added for it."]}}